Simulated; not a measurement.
{"formula": "C26H24CuN6O6", "space_group": "P-1", "property": "orbital make-up of the electronic states", "method": {"name": "r²SCAN+rVV10, with Löwdin's projections of the states", "program": "our DFT code", "known_error": "In our tests on 61 crystals, our DFT code and VASP agreed within 0.05 eV on a centre and 1 point on a share nine times in ten, but another choice of orbitals often changes a share by 10 to 60% of itself, and typically moves a centre by 0.1 eV, or by 0.3 for an early metal's d and 0.7 for a metal's p."}, "notes": ["Our DFT code projects the states on free atoms' orbitals, made orthogonal by Löwdin's method, and our own script averages over energy, so counts and shares are approximate.", "A shell's centre is the mean energy of the middle 80% of its filled states, over all its element's atoms, and its marks are the means around their 10% and 90% points. Its count includes its share of the bonds, so a formally empty shell has one too.", "Energies are from the valence-band top, and states are counted down to −12 eV. A shell may have gaps between its marks, so its centre is a mean and needn't be a level. Weight in a distant band can pull a mark far out, and the centre too.", "The shares of the highest filled and the lowest empty state are means over any states that are degenerate with them. Those within 0.3 eV can differ, since a flatter band nearby can outweigh that state.", "The rest of the states lies in shells that aren't named, such as most elements' outer s, or in no orbital, as between the atoms. Most metals' empty p shells aren't projected on, so their neighbours' counts and shares take in part of that weight.", "The remaining notes are on the crystal's structure and ground state.", "r²SCAN binds monovalent Cu in oxides too weakly against divalent Cu and the metal, by about 0.1 eV for each Cu atom in our test against measurement. So it makes Cu₂O unstable against CuO and Cu, though the real one is stable.", "Without a U, the gap in r²SCAN+rVV10 of a compound with moments on an open d shell can be several times too narrow.", "r²SCAN+rVV10 can choose the wrong magnetic order, or give one to a crystal that really has none."], "caution": "Some of these results are doubtful; see the notes after them.", "structure": {"cell": {"a": 7.943, "b": 8.238, "c": 9.954, "alpha": 77.03, "beta": 71.19, "gamma": 82.76}, "sites": [["N", "2i", 0.1544, 0.0437, 0.1047], ["N", "2i", 0.4101, 0.6429, 0.2849], ["N", "2i", 0.4565, 0.1958, 0.3234], ["H", "2i", 0.0251, 0.0455, 0.6975], ["H", "2i", 0.0282, 0.643, 0.5596], ["H", "2i", 0.0828, 0.4458, 0.13], ["H", "2i", 0.14, 0.0424, 0.4453], ["H", "2i", 0.1518, 0.5949, 0.3093], ["H", "2i", 0.2278, 0.4593, 0.9483], ["H", "2i", 0.2268, 0.7325, 0.6751], ["H", "2i", 0.3026, 0.5108, 0.0809], ["H", "2i", 0.3499, 0.1363, 0.9178], ["H", "2i", 0.3433, 0.2996, 0.7144], ["H", "2i", 0.4193, 0.7721, 0.7443], ["H", "2i", 0.4657, 0.7766, 0.9572], ["Cu", "1a", 0, 0, 0], ["C", "2i", 0.0983, 0.0172, 0.2497], ["C", "2i", 0.1275, 0.6965, 0.0053], ["C", "2i", 0.1861, 0.5161, 0.0436], ["C", "2i", 0.1689, 0.6556, 0.5033], ["C", "2i", 0.1905, 0.0654, 0.3291], ["C", "2i", 0.2386, 0.6277, 0.3628], ["C", "2i", 0.2802, 0.7065, 0.5665], ["C", "2i", 0.3085, 0.1164, 0.0347], ["C", "2i", 0.3514, 0.1426, 0.2562], ["C", "2i", 0.4045, 0.2162, 0.4643], ["C", "2i", 0.4107, 0.1657, 0.105], ["C", "2i", 0.4589, 0.7259, 0.4863], ["C", "2i", 0.4834, 0.31, 0.6529], ["O", "2i", 0.0005, 0.2413, 0.9024], ["O", "2i", 0.2097, 0.7828, 0.8859], ["O", "2i", 0.2542, 0.1899, 0.5472]], "relaxed_in": "r²SCAN+rVV10", "starting_structure": "a measured one from the Crystallography Open Database"}, "values": {"filled_shells": {"N 2p": {"electrons_per_atom": 3.5, "centre_eV": -5.07, "lower_mark_eV": -10.0, "upper_mark_eV": -1.3}, "H 1s": {"electrons_per_atom": 0.6, "centre_eV": -6.36, "lower_mark_eV": -10.1, "upper_mark_eV": -4.0}, "Cu 3d": {"electrons_per_atom": 9.3, "centre_eV": -2.12, "lower_mark_eV": -4.4, "upper_mark_eV": -0.7}, "C 2p": {"electrons_per_atom": 2.6, "centre_eV": -5.66, "lower_mark_eV": -9.7, "upper_mark_eV": -2.0}, "O 2p": {"electrons_per_atom": 4.7, "centre_eV": -3.79, "lower_mark_eV": -7.4, "upper_mark_eV": -1.3}}, "shares_within_0.3_eV_of_the_valence_band_top_percent": {"Cu 3d": 32, "O 2p": 32, "N 2p": 18, "C 2p": 6, "H 1s": 2, "the rest": 8}, "shares_within_0.3_eV_of_the_conduction_band_bottom_percent": {"Cu 3d": 57, "O 2p": 18, "N 2p": 12, "C 2p": 4, "H 1s": 2, "the rest": 8}, "shares_of_the_highest_filled_state_percent": {"Cu 3d": 32, "O 2p": 32, "N 2p": 19, "C 2p": 7, "H 1s": 2, "the rest": 8}, "shares_of_the_lowest_empty_state_percent": {"Cu 3d": 55, "O 2p": 18, "N 2p": 11, "C 2p": 6, "H 1s": 2, "the rest": 8}, "other_spins_edge_below_the_valence_band_top_eV": 0.32, "other_spins_edge_above_the_conduction_band_bottom_eV": 0.36, "top_and_bottom_have_opposite_spins": true}, "ground_state": {"method": "r²SCAN+rVV10", "program": "our DFT code", "energy_above_hull_meV_per_atom": 203, "magnetic_order": "ferromagnetic", "kind_of_order_is_decided_in_this_method": false}, "notes_on_the_results": {"notes": ["What a shell has below the lowest energy that is counted, as in the 2s bands of N, O and F, is left out, so its count can be short. That limit may run through a band here, so the marks and centres of N 2p and H 1s may depend on it.", "The remaining notes are on the crystal's structure and ground state.", "Its volume ends 5% smaller than in the measured structure from which it began. The calculation leaves out thermal and zero-point expansion.", "The magnetic order is undecided, since the lowest states are too close to rank with confidence. The spins lie 7.9 Å or more apart and hardly couple, so they would be paramagnetic at all but the lowest temperatures."]}, "run_times": {"this_property": ["Our DFT code, r²SCAN+rVV10 single point with density of states (63 atoms, 36 k-points, 336-point k-mesh for the density of states, spin-polarised): 6.7 min on 16 vCPUs (AMD EPYC)."]}}